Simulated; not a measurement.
{"formula": "La2AgAu3", "space_group": "Imm2", "property": "Mössbauer parameters", "of": {"nucleus": "197Au"}, "method": {"name": "r²SCAN", "program": "dft", "known_error": "Those of linear gold(I) were 11 to 38% too small, and those of square-planar gold(III) up to 1.9 mm/s off, most of all where the measured one is near zero."}, "notes": ["Spin–orbit coupling is left out, which can move the gradients at and beside Au. In our tests it moved some heavy elements' by next to nothing, and Bi's in Bi₂Se₃ by over half.", "Where the asymmetry is near 1, the signs and Vzz's axis say little.", "The line was fitted to shifts from −1.47 to +2.45 mm/s, so one outside that range may be further off."], "values": {"sites": {"Au1": {"isomer_shift_mm_per_s": null, "quadrupole_splitting_mm_per_s": 3.74, "Vzz_1e21_V_per_m2": 30.7, "asymmetry": 0.97}, "Au2": {"isomer_shift_mm_per_s": null, "quadrupole_splitting_mm_per_s": -3.81, "Vzz_1e21_V_per_m2": -32.0, "asymmetry": 0.88, "Vzz_axis": "along c (towards a neighbouring Au)"}, "Au3": {"isomer_shift_mm_per_s": null, "quadrupole_splitting_mm_per_s": -3.57, "Vzz_1e21_V_per_m2": -30.4, "asymmetry": 0.82, "Vzz_axis": "along c (towards a neighbouring Au)"}}}, "structure": {"cell": {"a": 4.119, "b": 4.114, "c": 17.981}, "sites": [["La", "2a", 0, 0, 0], ["La", "2b", 0, 0.5, 0.2437], ["Ag", "2a", 0, 0, 0.4161], ["Au", "2a", 0, 0, 0.568], ["Au", "2b", 0, 0.5, 0.6677], ["Au", "2b", 0, 0.5, 0.8206]], "relaxed_in": "r²SCAN", "starting_structure": "a calculated one from the Alexandria database"}, "ground_state": {"method": "r²SCAN", "program": "dft", "energy_above_hull_meV_per_atom": 51, "magnetic_order": "none"}, "notes_on_the_results": {"notes": ["The parameters are for atoms at rest. Velocities are for the γ ray of 77.3 keV. The splitting has the sign of eQVzz, for the ground level's tabulated quadrupole moment Q of +547 mb (Stone, IAEA, INDC(NDS)-0833, 2021). A site's number counts its element's sites in the structure's order.", "At Au1 the isomer shift comes out as +5.81 mm/s.", "At Au1 the asymmetry is so near 1 that the quadrupole splitting and Vzz have no sign.", "At Au2 the isomer shift comes out as +5.27 mm/s.", "At Au3 the isomer shift comes out as +5.49 mm/s.", "By Löwdin's projections in the DFT code, Au1's d orbitals hold 9.62 electrons, and dxy + dx²−y² − (dxz + dyz)/2 − dz² is −0.01, with z along the axis of Vzz; Au2's d orbitals hold 9.65 electrons, and dxy + dx²−y² − (dxz + dyz)/2 − dz² is 0.00, with z along the axis of Vzz; Au3's d orbitals hold 9.66 electrons, and dxy + dx²−y² − (dxz + dyz)/2 − dz² is 0.00, with z along the axis of Vzz. These counts move charge from anions to cations, so they compare only between sites with like neighbours, and to about 0.03 electron. A positive imbalance makes Vzz more positive, but uneven p orbitals, which aren't counted, often outweigh it.", "The isomer shift is against a source in Pt, from the density at the nucleus by a straight line that is fitted to the measured shifts of 12 sites. It misses those by nearly a fifth of their range, so the shift isn't given as a value.", "The remaining notes are on the crystal's structure and ground state.", "Another structure of this formula, one from OQMD in space group Fmmm, lies 43 meV per atom below the crystal."]}, "run_times": {"this_property": ["r²SCAN single point with electric field gradients (6 atoms, 2,700 k-points): 2.6 min on 4 vCPUs (Intel Xeon).", "r²SCAN single point with electric field gradients on a coarser k-mesh as a check (6 atoms, 1,280 k-points): 54 s on 4 vCPUs (Intel Xeon).", "r²SCAN single point (6 atoms, 576 k-points): 58 s on 4 vCPUs (Intel Xeon).", "Together these used 18 vCPU-minutes."]}}